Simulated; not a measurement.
{"formula": "Ta4ZnSi", "space_group": "I422", "property": "optical response and colour of a metal", "method": {"name": "r²SCAN", "program": "dft", "known_error": "In our tests on 21 metals, its reflectance near 633 nm missed the measured one by 4 percentage points in the median, but by 19 to 28 in copper, TiN and AuAl₂, and in an earlier test by 38 in VN."}, "notes": ["The spectrum is that of independent particles, without local fields or spin–orbit coupling. The free electrons' damping isn't calculated, but taken as 0.1 eV. The transitions between bands are smeared by 0.1 eV, and their lifetimes, which would smooth peaks and dips, are left out.", "A reflectance is a flat surface's at normal incidence, and the colour is that of its mirror reflection in daylight. They and ε are means over polarisations. The film is free-standing and has that mean ε, and the sunlight is AM1.5G. The sphere is far smaller than the wavelength, and a value for a range is a mean over photon energy.", "The lowest plasmon is taken as the first energy at which ε₁ rises through zero with an ε₂ under 2, or under 5 if that zero is sharp. The strongest peak of energy loss can lie far higher. Over 8 eV ε₁ often grazes zero, so the plasmon can be many eV wide, and another zero could have counted. Its energy hasn't been tested against measurement."], "values": {"unscreened_plasma_energy_of_free_electrons_eV": 3.94, "least_unscreened_plasma_energy_over_polarisations_eV": 3.28, "polarisation_of_plasmon_and_onset": "along c", "lowest_plasmon_eV": 20.32, "interband_onset_eV": null, "reflectance_percent": {"450 nm": 52, "550 nm": 51, "633 nm": 52, "650 nm": 52}, "permittivity_at_633_nm": {"ε1": 6.6, "ε2": 22}, "interband_ε2": {"0.5 eV": 43, "0.75 eV": 30, "1 eV": 28, "1.25 eV": 25, "1.5 eV": 24, "2 eV": 22, "3 eV": 19, "5 eV": 9.3}, "colour_CIELAB": {"L*": 77, "a*": 1, "b*": -1, "C*": 2}, "sunlight_absorbed_by_an_opaque_piece_percent": 45, "daylight_through_a_10_nm_film_percent": 21, "width_of_hyperbolic_range_eV": 0.0, "absorption_of_a_small_sphere_in_water_um2_per_um3": {"400 to 700 nm": 11, "700 to 1350 nm": 4.8}, "mean_interband_ε2_from_800_to_2500_nm": 29}, "structure": {"cell": {"a": 6.225, "c": 5.028}, "sites": [["Ta", "8j", 0.1587, 0.6587, 0.25], ["Zn", "2a", 0, 0, 0], ["Si", "2b", 0, 0, 0.5]], "relaxed_in": "r²SCAN", "starting_structure": "a guess, made by putting other elements into another crystal's structure, and relaxing or resizing it with learned potentials"}, "ground_state": {"method": "r²SCAN", "program": "dft", "energy_above_hull_meV_per_atom": 12, "magnetic_order": "none"}, "notes_on_the_results": {"notes": ["The free electrons' plasma energy is 3.94 eV (3.3 across c and 5.0 along c). The plasmon is given for light polarised along c, where the crystal conducts best. That polarisation's ε₁ first rises through zero at 1.65 eV, but with an ε₂ of 18 that is too damped to count as a plasmon. The lowest zero that is sharp, or has little loss, is the plasmon at 20.32 eV.", "Up to 8 eV, the mean ε₂ of the transitions between bands has a local peak of 10 at 6.6 eV. For light polarised along c, the ε₂ of the transitions between bands is already over 1 at 0.3 eV, the lowest energy that is looked at, so no onset is given. A clear window, in which it stays under 1 just above the plasmon, is looked for only where the plasmon lies under 5 eV.", "The absorption of a small sphere of it in water has no strong, clear peak between 0.5 and 5 eV, but rises to 46 μm² per μm³ by 5 eV. The sphere's plasmon needs ε₁ near −3.5 and a small ε₂.", "From 0.49 eV to 1.64 eV, ε₁ is negative for one polarisation and positive for another, and that is the widest of several such stretches. But to count as hyperbolic it has to be larger in size than ε₂ in both, and no such range is 0.05 eV wide. Within that stretch it comes nearest at 0.95 eV, where ε is 14 + 30i across c and −13 + 28i along c."]}, "run_times": {"this_property": ["r²SCAN single point with independent-particle optics (6 atoms, 9×9×9 k-mesh, 85 bands, k·p interpolation between the k-points): 57 s on 4 vCPUs (AMD EPYC)."]}}